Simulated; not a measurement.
{"formula": "RuGa3", "space_group": "P4_2/mnm", "property": "point defect", "of": {"defect": "Si on Ga's site", "site": ["Ga", "8j", 0.3455, 0.3455, 0.2655]}, "method": {"name": "r²SCAN supercell at one k-point, searched from several starting structures in PBEsol, corrected for its size, and set against HSE06's band edges", "program": "VASP 6.6.1, with our DFT code for the band edges and the permittivity, and pydefect 0.10.1 for the correction", "known_error": "Twenty donors' levels were 0.15 eV from measured ones on average, but the seven deeper than 0.1 eV were 0.4 off and the worst 1.4; formation energies were 0.5 eV off for Schottky and Frenkel pairs, nearly all in halides, and a like calculation of neutral oxygen vacancies was 0.8 eV off."}, "notes": ["Charges from +1 to −1 were calculated, in a supercell of 64 atoms whose images lie 11.3 Å apart. There, at one mean-value k-point, away from Γ, VASP relaxed twelve defect structures with PBEsol, and then, with r²SCAN, the best at each charge that the defect held. A relaxation stops, often at its first step in the second functional, once it is predicted to gain under 4 meV more in the first or 8 meV in the second, and that gain is counted. One that runs out of steps may have up to 50 meV left. The size correction (after Kumagai and Oba) uses a static permittivity of 31 to 40 by axis. Of two sites it is on the one that is lowest at a charge of +1, by 0.17 eV in PBEsol. Its other charges were started only there, and on another site its levels may differ.", "Only the nearest neighbours are listed, so longer bonds may be left out.", "The remaining notes are on the crystal's structure and ground state.", "In an intermetallic compound, boride, carbide or silicide of a transition metal, the gap in r²SCAN can be too wide as well as too narrow."], "caution": "Some of these results are doubtful; see the notes after them.", "structure": {"cell": {"a": 6.461, "c": 6.727}, "sites": [["Ru", "4f", 0.1598, 0.1598, 0], ["Ga", "4c", 0, 0.5, 0], ["Ga", "8j", 0.3455, 0.3455, 0.2655]], "relaxed_in": "r²SCAN", "starting_structure": "a measured one from the Crystallography Open Database"}, "values": {"host_band_gap_eV": 0.8, "stable_charges": [1, 0], "further_charges_may_be_stable": true, "transition_levels": [{"charges": "+1/0", "above_valence_band_eV": 0.79, "below_conduction_band_eV": 0.01, "kind": "shallow donor"}], "formation_energy_with_fermi_level_at_valence_band_top_eV": {"+1": -0.1, "0": 0.69}, "formation_energy_with_fermi_level_in_mid_gap_eV": 0.3, "growth_for_these_energies": {"favours_the_defect": "most", "chemical_potentials_from_elements_at_0_K_eV": {"Si": -0.05, "Ga": 0.0}, "in_equilibrium_with": ["elemental Ga", "solid RuSi₂ from the Materials Project"]}}, "ground_state": {"method": "r²SCAN", "program": "our DFT code", "energy_above_hull_meV_per_atom": 0, "magnetic_order": "none"}, "notes_on_the_results": {"notes": ["Aligned by the mean electrostatic potential, HSE06's valence-band top lies 0.12 eV below r²SCAN's, and its conduction-band bottom 0.09 eV above r²SCAN's, whose gap is 0.59 eV with the supercell's settings. Unless it is said below, a deep level stays put while those edges move, so its depth changes by that edge's shift.", "The level (+1/0) is shallow: no deeper state of its electron was found by a search that began in PBEsol, and a hydrogen-like model with a calculated band mass of 0.72 free-electron masses binds it by under 0.01 eV.", "At a charge of +1, it has 3 Ru at 2.37 to 2.46 Å and 3 Ga at 2.79 to 2.90 Å, where Ga had 3 Ru at 2.46 to 2.57 Å and 3 Ga at 2.82 to 2.91 Å.", "This method can miss carriers that trap themselves on low-spin Co in its oxides, so it may miss one on Ru here, and a shallow level may in truth be deep. At a charge of −1 the extra electrons spread widely from each of the search's usual starting structures that settled in PBEsol, whose conduction band lies too low. A DX centre isn't ruled out.", "With the Fermi level at the valence-band top, the formation energy is 1.62 eV at a charge of −1. By these runs that charge is never stable, and in a larger cell the defect may not keep it.", "With the Fermi level less than 0.10 eV above the valence-band top its energy is below zero, so it would form until it had pushed the Fermi level back."]}, "run_times": {"this_property": ["Our DFT code, r²SCAN single point (16 atoms, 36 k-points): 17 s on 4 vCPUs (Intel Xeon).", "Our DFT code, HSE06 single point with band energies (16 atoms, 54 k-points, bands at 5 k-points): 3.5 min on 16 vCPUs (Intel Xeon).", "Our DFT code, r²SCAN single point with band energies (16 atoms, 5×5×5 k-mesh, bands at 4 k-points): 21 s on 4 vCPUs (Intel Xeon Platinum 8259CL).", "Our DFT code, r²SCAN DFPT Γ-point phonons, permittivity and Born charges with their ground state (16 atoms, 5×5×5 k-mesh, further k-points of its own for the field's response): 2.9 min on 16 vCPUs (AMD EPYC).", "pydefect, finite-size charge corrections, 11 runs: 2 to 3 s each on 4 vCPUs (AMD EPYC), summing to 30 s.", "Its runs, timed or not, include those on the perfect crystal, and any on an element, but not those behind its hull of competing phases."]}}